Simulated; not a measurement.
{"step": "Mo(C6H6)(CO)3* → Mo(CO)3* + C6H6*", "abbreviations": {"C6H6": "benzene, C6H6"}, "face": "Mo(110)", "about": "Part of a network of reactions for the thermal atomic layer deposition of Mo on itself. The slab was cut from the crystal at rev-vdW-DF2's lattice (a = 3.149 Å), and is 6.7 Å thick, with its lowest 50% of atoms held. In rev-vdW-DF2's tests of this slab with Cl, CO and an adatom, a finer k-mesh than the energies' moved an energy of adsorption by up to 0.03 eV (1.5%), a wider cell (where the site was the same) by 0.02 eV (0.8%), and more held layers by 0.02 eV (0.9%), where the percentages are of those energies' mean size. ", "method": "Plane-wave PAW DFT in our DFT code. rev-vdW-DF2 made the structures and vibrations, from starts that learned potentials proposed, and r²SCAN+rVV10, optB88-vdW and RPBE are single points on those structures. optB88-vdW is close kin to rev-vdW-DF2, so their agreement shows little, and RPBE has no dispersion, so it binds large fragments too weakly. A star marks what is adsorbed. Each fragment is alone in its cell on a clean face, where a film that grows is crowded and rough. Energies are electronic, with no zero-point energy unless they say so. The slab is Mo100, with its lowest 50 atoms held, in a cell of 1.75 nm² by 25 Å, with a dipole correction. Its k-mesh is 2×2 shifted for structures and 3×3 for energies, which are extrapolated from a Gaussian smearing of 0.2 eV. Each energy had a search for lower electronic states. rev-vdW-DF2's also tested for a magnet, and the other methods have spin only where it found one. Wavenumbers are with the slab held still, so by the reduced mass the stretch of a bond to one of its atoms is too low, by up to about half where that atom is much the lighter. Reactants and products are each at their lowest found, and apart, from runs that aren't among those timed here. For a metal complex that any cycle doses, a whole silane, H2, O2, O3 and N2O, that is only among the forms in which it lands from the gas. Free molecules and solids were relaxed in rev-vdW-DF2 too, in cells and meshes of their own, and each method has one cutoff for them and the slab. Atoms count as bonded within 1.22 times the sum of their covalent radii plus 0.1 Å, and hollows of different stacking aren't told apart.", "search": "The learned potential PET-MAD began 32 scans, and refined the lowest, which it also tried at 24 other places. Another learned potential climbed from 32 copies of the lowest tops. DFT tried 2 of the lowest paths, and a lower one may exist. Moves between sites and conformers are taken to be faster than the step. One calculator jumped between all these structures, which is the likely cause of any warning on its trajectory's energy.", "known_errors": ["Against 15 barriers of small molecules on Ru, Rh, Ir and NiAl, derived from measurements (three are those of functionals that match molecular beams, one of them RPBE), the mean absolute error was 0.41 eV (46% of the mean size) in rev-vdW-DF2, 0.50 (55%) in r²SCAN+rVV10, 0.35 (39%) in optB88-vdW and 0.16 (18%) in RPBE. On average rev-vdW-DF2 put the 7 from the gas 0.56 eV (77%) too low, the 5 splittings on the surface 0.29 eV (31%) too low and the 3 recombinations 0.28 eV (22%) too high. In rev-vdW-DF2, 29 differences between them of over 0.2 eV (0.87 on average) were 58% off, and 86% had the right sign. So rev-vdW-DF2 missed our pass mark (0.2 eV and 25%, with differences under 50% off and 85% right in sign). RPBE met it. Trends between faces are barely tested. No measured case had a halogen, a precursor or a large ligand, or was on Mo or a silicide.", "In all 26 whole reactions that were checked against tabulated enthalpies (of metal halides, carbonyls and RuO₄), all four methods put the way from the gaseous precursor to the film too far uphill, by a mean 1.6 to 1.9 eV a molecule (47% to 57% of the mean size). Their spread doesn't show this error, and how it's shared among the steps is unknown.", "A random 162 steps were searched again on PET-MAD alone, about three times as hard and from another seed. In rev-vdW-DF2 its top was over 0.1 eV lower (about 14% of a typical barrier) in 24, and that much higher in 11. Only 10 of the lower ones were converged saddles that lead to the products, and those were at most 0.5 eV lower.", "As a test of the program alone, VASP made r²SCAN+rVV10 single points on the same structures for 1099 steps of smaller fragments without spin. Its barriers differed from our DFT code's by a mean 0.004 eV (0.6% of their mean size), and by at most 0.03."], "outcome": "On the lowest proposed path DFT couldn't converge this step's saddle, so the barrier is only an estimate, which may be too high or too low. The top is no stationary point: DFT relaxed it with its reacting coordinates held where PET-MAD's path was highest, and with springs on any other bond within the adsorbate that was about to part. ", "reaction_energy_eV": {"rev-vdW-DF2": -0.71, "r²SCAN+rVV10": -0.88, "optB88-vdW": -0.61, "RPBE": -0.46, "range": "0.42 eV, 63% of their mean size (0.27 eV without RPBE)", "signs": "agree"}, "in_rev-vdW-DF2": {"apart": {"Mo(C6H6)(CO)3*": "Mo to 3 Mo; C to 3 Mo (×3); O to 2 Mo (×2); O to 1 Mo", "Mo(CO)3*": "Mo to 4 Mo; C to 3 Mo (×3); O to 1 Mo; O to 2 Mo", "C6H6*": "C to 2 Mo (×2); C to 1 Mo (×3); C to 3 Mo"}, "at_the_top": {"bonds_to_the_slab_Å": {"Mo1–Mo(s)": [2.59, 2.59, 2.81, 3.05], "C14–Mo(s)": [2.11, 2.18, 2.28], "O15–Mo(s)": [2.13, 2.35], "C16–Mo(s)": [2.25, 2.27, 2.28], "O17–Mo(s)": [2.08], "C18–Mo(s)": [2.14, 2.17, 2.46], "O19–Mo(s)": [2.19, 2.37, 2.48]}, "own_bonds_Å": {"Mo1–C4": 2.62, "C2–C4": 1.41, "Mo1–C6": 2.55, "C4–C6": 1.41, "C6–C8": 1.42, "C8–C10": 1.39, "C2–C12": 1.39, "C10–C12": 1.41, "Mo1–C14": 2.13, "C14–O15": 1.37, "Mo1–C16": 2.13, "C16–O17": 1.31, "Mo1–C18": 2.16, "C18–O19": 1.37}, "bader_charge_e": -2.97, "bader_charges_e": {"Mo1": 0.95, "C2": 0.0, "C4": -0.1, "C6": -0.12, "C8": -0.01, "C10": -0.05, "C12": -0.03, "C14": -0.29, "O15": -1.05, "C16": -0.12, "O17": -1.07, "C18": -0.28, "O19": -1.08}, "work_function_eV": {"clean": 4.84, "with_it": 4.44}, "d_band_centre_of_the_bonded_atoms_when_clean_eV": -0.2, "largest_move_of_a_slab_atom_Å": 0.21, "wavenumbers_cm-1": "27 46 56 86 108 139 147 149 159 163 189 210 261 280 318 339 351 373 379 387 392 407 434 450 482 505 591 592 679 684 820 831 913 940 961 967 979 995 995 1012 1022 1137 1148 1160 1180 1330 1343 1443 1447 1542 1565 3051 3054 3072 3073 3094 3106", "structure_Å": "Mo1 0.00 0.00 1.96; C2 -2.54 1.24 3.95; H3 -2.54 2.32 4.11; C4 -1.34 0.51 4.15; H5 -0.48 1.01 4.60; C6 -1.33 -0.89 3.95; H7 -0.48 -1.49 4.28; C8 -2.51 -1.54 3.51; H9 -2.49 -2.62 3.36; C10 -3.67 -0.81 3.32; H11 -4.59 -1.33 3.02; C12 -3.69 0.58 3.54; H13 -4.61 1.14 3.40; C14 2.03 0.24 1.36; O15 3.34 0.15 1.76; C16 0.11 -2.10 1.62; O17 -0.02 -3.28 2.16; C18 -0.63 2.02 1.54; O19 -1.44 3.11 1.69; Mo(s) -1.20 -1.20 0.00; Mo(s) -2.00 1.31 0.07; Mo(s) 1.56 -1.33 0.04; Mo(s) 0.86 1.52 0.04; Mo(s) 3.48 1.42 0.06; Mo(s) 4.37 -1.19 0.13; Mo(s) -0.20 -3.77 0.14; Mo(s) -0.19 3.96 0.10; Mo(s) -2.96 3.96 0.07"}}, "notes": ["Whatever has over nine atoms other than H is in a wider cell than the rest. Each energy is taken against its own cell's clean slab."], "doubts": ["Some of these results are doubtful; see the notes after them."], "notes_on_the_results": {"doubts": ["On PET-MAD the molecule broke as it landed in 14 of 112 tries, so it probably also has a faster way to split than this one."]}, "run_times": ["a search for a fragment's poses with the learned potential PET-MAD (119 atoms): 2,247 s on 16 vCPUs (AMD EPYC).", "a search for a step's saddles with the learned potential PET-MAD (119 atoms): 4,158 s on 16 vCPUs (AMD EPYC).", "rev-vdW-DF2 search for a saddle and its ends in our DFT code, with the learned potential PET-MAD choosing the steps, 2 runs (119 atoms): 1,238 to 12,724 s each on 16 vCPUs (AMD EPYC).", "rev-vdW-DF2 relaxation of a slab in our DFT code (100 atoms): 112 s on 16 vCPUs (AMD EPYC).", "rev-vdW-DF2 single point on a slab in our DFT code, with a search for lower electronic states, 3 runs (100 to 119 atoms): 64 to 610 s each on 16 vCPUs (AMD EPYC).", "r²SCAN+rVV10 single point on a slab in our DFT code, with a search for lower electronic states, 2 runs (100 to 119 atoms): 253 to 516 s each on 16 vCPUs (AMD EPYC).", "optB88-vdW single point on a slab in our DFT code, with a search for lower electronic states, 2 runs (100 to 119 atoms): 78 to 134 s each on 16 vCPUs (AMD EPYC).", "RPBE single point on a slab in our DFT code, with a search for lower electronic states, 2 runs (100 to 119 atoms): 63 to 77 s each on 16 vCPUs (AMD EPYC).", "searches for saddles and their ends with a learned potential, and not DFT (119 atoms): 55 s on one shared H100.", "rev-vdW-DF2 force constants of an adsorbate by finite differences in our DFT code, 4 runs (119 atoms): 729 to 1,358 s each on 16 vCPUs (AMD EPYC)."]}